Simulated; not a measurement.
{"formula": "W", "space_group": "Im-3m", "property": "relaxed structure and ground state", "method": {"name": "rVV10", "program": "VASP 6.6.1", "in_general": "The crystal is relaxed with density functional theory in VASP, a plane-wave PAW code, using rVV10, a nonlocal van der Waals functional, with spin. DFT starts from a learned potential's guess (PET-MAD or PET-OMat) where that lies near the starting structure, and from the starting structure too where the guess goes far. A few collinear magnetic orders are tried wherever a moment survives, and the relaxation keeps the starting symmetry unless such an order lowers it. All this is at 0 K, for perfectly ordered crystals, without zero-point energy, spin–orbit coupling or a Hubbard U. VASP gives the energies, forces and stresses, and our own optimiser moves the atoms and the cell, with the stress corrected for the finite cutoff."}, "values": {"volume_Å3_per_atom": 16.46, "density_g_per_cm3": 18.55, "formation_energy_eV_per_atom": 0.0, "band_gap_eV": 0.0, "magnetic_order": "none"}, "structure": {"cell": {"a": 3.205}, "sites": [["W", "2a", 0, 0, 0]], "relaxed_in": "rVV10", "starting_structure": "a measured one from the Crystallography Open Database", "before_relaxation": {"space_group": "Im-3m", "cell": {"a": 3.165}, "sites": [["W", "2a", 0, 0, 0]]}}, "measured": ["Measured at 298 K: a = 3.165 Å (Dubrovinsky and Saxena, Physics and Chemistry of Minerals, 1997; COD 9006486). The relaxed volume is 3.8% larger."], "notes_on_the_results": {"notes": ["Relaxed W: space group Im-3m, 1 atom in the primitive cell, 16.46 Å³ per atom, 18.55 g/cm³", "Neighbours: W has 14 W (8 at 2.78 and 6 at 3.20 Å).", "Formation energy: 0.000 eV per atom, from bcc W (space group Im-3m).", "Magnetism: no moments. No lower state came from starting with parallel spins.", "Band gap (rVV10): none, so it is a metal. The density of states at the Fermi level, averaged over about 0.1 eV, is 0.42 per eV per atom."]}, "run_times": {"this_calculation": ["VASP, rVV10 single point, 3 runs (1 atom, light settings): from 8 s (14×14×14 k-mesh) to 15 s (14×14×14 k-mesh, spin-polarised) on 16 vCPUs, summing to 34 s.", "The learned potential PET-OMat, finite-difference Hessian to precondition DFT's relaxation, 2 runs (1 atom): 10 to 12 s each on 4 vCPUs (AMD EPYC).", "VASP, rVV10 relaxation, 2 runs (1 atom, 3 steps): 23 s (14×14×14 k-mesh) and 33 s (19×19×19 k-mesh) on 16 vCPUs.", "VASP, rVV10 single point with band energies (1 atom, 14×14×14 k-mesh, bands at 232 k-points): 17 s on 16 vCPUs (Intel Xeon).", "Together these used 30 vCPU-minutes."]}}